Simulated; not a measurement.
{"formula": "Pd2Cu7", "space_group": "P-31m", "property": "relaxed structure and formation energy", "method": {"name": "r²SCAN", "program": "dft", "known_error": "On alloys and other crystals with few anions or none in our tests, it missed measured formation enthalpies by 0.05 eV per atom and volumes by 1.5% on average. Its competing phases and elements may have used any of our builds. Put on one zero, their energies agreed within 0.13 meV per atom in nine of ten, but about one magnetic run in fifty ended in another state."}, "notes": ["A learned potential took the relaxation's first steps, and DFT finished it. No distortion of lower symmetry was looked for, except any that an order of spins or orbitals brings, so the crystal may be unstable against one.", "The hull is built from a list of measured and predicted phases of these elements, in the same method. Most of those were relaxed by a learned potential and then loosely by DFT, which in a few left the potential's cell as it was.", "In our tests the cohesive energies of 22 transition metals missed by 0.4 eV per atom on average, and a compound carries its elements' errors in proportion.", "The states at the Fermi level are averaged over about 0.1 eV.", "A label such as Cu1 counts that element's sites, in the structure's order.", "The formation energy is relative to fcc Pd (ferromagnetic in r²SCAN, unlike the real metal; the moments lower that metal by about 10 meV per Pd atom) and fcc Cu.", "Our list of phases has no other structure of this formula, so none was compared."], "values": {"formation_energy_eV_per_atom": -0.044, "energy_above_hull_meV_per_atom": 47, "cohesive_energy_eV_per_atom": 3.98, "band_gap_eV": 0.0, "states_at_fermi_level_per_eV_per_atom": 0.32, "unenhanced_sommerfeld_coefficient_mJ_per_K2_per_mol_of_atoms": 0.75, "density_g_per_cm3": 9.82, "volume_Å3_per_atom": 12.35, "magnetic_order": "none", "dimensions_of_bonding": 3, "is_polar": false, "nearest_neighbours_Å": {"Cu–Cu": 2.5, "Pd–Pd": 2.61}, "neighbours": {"Pd": "3 Pd at 2.61 Å and 9 Cu (3 at 2.61 and 6 at 2.62 Å) [cuboctahedron]", "Cu1": "6 Cu at 2.60 Å and 6 Pd at 2.61 Å [cuboctahedron]", "Cu2": "10 Cu at 2.50 to 2.63 Å and 2 Pd at 2.62 Å [cuboctahedron]"}, "lowest_mixture_of_other_formulas": [{"formula": "PdCu3", "space_group": "P4/mmm", "share_of_atoms": 0.889, "formation_energy_eV_per_atom": -0.102, "structure_is_from": "the Materials Project"}, {"formula": "Cu", "share_of_atoms": 0.111}], "energy_above_that_mixture_meV_per_atom": 47}, "structure": {"cell": {"a": 4.523, "c": 6.276}, "sites": [["Pd", "2c", "1/3", "2/3", 0], ["Cu", "1a", 0, 0, 0], ["Cu", "6k", 0.3294, 0, 0.3404]], "relaxed_in": "r²SCAN", "before_relaxation": {"source": "a calculated one from the Alexandria database", "space_group": "P-31m", "cell": {"a": 4.577, "c": 6.379}, "sites": [["Pd", "2c", "1/3", "2/3", 0], ["Cu", "1a", 0, 0, 0], ["Cu", "6k", 0.33, 0, 0.3398]]}}, "notes_on_the_results": {"notes": ["The relaxed crystal is itself among the listed phases, one from Alexandria.", "No lower state came from starting with parallel spins."]}, "run_times": {"relaxation_and_ground_state": ["The learned potential PET-MAD, first guess at the structure, which DFT may not use (9 atoms): 19 s on 4 vCPUs (AMD EPYC).", "r²SCAN single point, 5 runs (9 atoms): from 12 s (294 k-points, light settings) to 32 s (968 k-points) on 4 vCPUs (Intel Xeon), summing to 90 s.", "r²SCAN relaxation (9 atoms, 384 k-points, 8 steps): 21 s on 16 vCPUs (Intel Xeon).", "r²SCAN single point with band energies (9 atoms, 375 k-points, bands at 275 k-points): 8 s on 16 vCPUs (AMD EPYC).", "Together these used 15 vCPU-minutes."]}}